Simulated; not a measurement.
{"formula": "MgBr2", "space_group": "P-3m1", "property": "relaxed structure and formation energy", "method": {"name": "r²SCAN+rVV10", "program": "dft", "known_error": "On layered crystals in our tests, it missed measured formation enthalpies by 0.08 eV per atom and volumes by 1.9% on average. Its competing phases and elements may have used any of our builds. Put on one zero, their energies agreed within 0.13 meV per atom in nine of ten, but about one magnetic run in fifty ended in another state."}, "notes": ["A learned potential took the relaxation's first steps, and DFT finished it. No distortion of lower symmetry was looked for, except any that an order of spins or orbitals brings, so the crystal may be unstable against one.", "The hull is built from a list of measured and predicted phases of these elements, in the same method. Most of those were relaxed by a learned potential and then loosely by DFT, which in a few left the potential's cell as it was.", "The formation energy is relative to hcp Mg and solid Br₂.", "The gap of a halide in r²SCAN+rVV10 is typically 25 to 35% too narrow, by our tests."], "structure": {"cell": {"a": 3.828, "c": 6.262}, "sites": [["Mg", "1a", 0, 0, 0], ["Br", "2d", "1/3", "2/3", 0.2395]], "relaxed_in": "r²SCAN+rVV10", "before_relaxation": {"source": "a calculated one from the Materials Project", "space_group": "P-3m1", "cell": {"a": 3.857, "c": 6.402}, "sites": [["Mg", "1a", 0, 0, 0], ["Br", "2d", "1/3", "2/3", 0.2335]]}}, "values": {"formation_energy_eV_per_atom": -1.71, "energy_above_hull_meV_per_atom": 0, "cohesive_energy_eV_per_atom": 3.3, "band_gap_eV": 5.12, "gap_is_direct": true, "least_direct_gap_eV": 5.12, "density_g_per_cm3": 3.85, "volume_Å3_per_atom": 26.49, "magnetic_order": "none", "dimensions_of_bonding": 2, "is_polar": false, "nearest_neighbours_Å": {"Mg–Br": 2.67}, "neighbours": {"Mg": "6 Br at 2.67 Å [MgBr₆ octahedron]", "Br": "3 Mg at 2.67 Å"}, "shortest_distances_of_other_pairs_Å": {"Mg–Mg": 3.83}, "lowest_mixture_of_other_formulas": [{"formula": "MgBr4", "space_group": "Cc", "share_of_atoms": 0.833, "formation_energy_eV_per_atom": -0.938, "structure_is_from": "Alexandria"}, {"formula": "Mg", "share_of_atoms": 0.167}], "energy_above_that_mixture_meV_per_atom": -929}, "measured": ["Measured at an unlisted temperature: a = 3.810 Å and c = 6.260 Å (Wyckoff, Crystal Structures, volume 1, 1963; COD 9009107). The relaxed volume is 1.0% larger. Only the cell is compared, since that entry's coordinates are uncertain.", "The measured enthalpy of formation is −1.811 eV per atom, at 298 K, from enthalpies of solution, taken here to be of the form with space group P-3m1 (Finch et al., Canadian Journal of Chemistry, 1968). Measured enthalpies take bromine as liquid, and the calculation as solid.", "The measured melting point is 984 ± 15 K (assessed by Chase et al., Journal of Physical and Chemical Reference Data, 1975).", "A measured enthalpy of formation is usually for about 298 K, and from the elements in their standard states. It includes zero-point motion and the heat that the compound and its elements take up from 0 K, which a calculated formation energy leaves out.", "Measured: band gap 8.2 eV.", "Measured: cohesive energy 3.12 eV per atom (heats of formation).", "Measured: cohesive energy 214 kcal/mol (298 K).", "Measured: density 3.72 g/cm³ (trigonal).", "Measured: density 3.72 g/cm³ (given as specific gravity).", "Measured: density 3.722 g/cm³ (observed density).", "Measured: formation enthalpy -123.7 kcal/mol (CdI2 type, 298 K).", "Measured: formation enthalpy -524 kJ/mol, or -1.81 eV/atom (CdI2 type).", "Measured: formation enthalpy -524.2 kJ/mol (powder, 298 K, solution calorimetry)."], "notes_on_the_results": {"notes": ["Through its 6 Br, Mg shares edges with 6 Mg.", "The strongest bonds, judged by their lengths, form layers, and the shortest contact between those is Br–Br at 3.94 Å.", "Another structure of this formula, one built by analogy with a form of MgCl₂, in space group R-3m, is level with the crystal, and has nearly the same volume.", "The relaxed crystal is itself among the listed phases, one from the Materials Project, and the Materials Project or the COD lists a sample in its space group.", "No moments survive from a start with parallel spins.", "The band gap is direct, at Γ."]}, "run_times": {"relaxation_and_ground_state": ["r²SCAN+rVV10 single point (3 atoms, 144 k-points, spin-polarised): 3 s on 4 vCPUs (AMD EPYC).", "r²SCAN+rVV10 relaxation, 2 runs (3 atoms): 4 s (144 k-points, 6 steps) and 5 s (576 k-points, 3 steps) on 4 vCPUs (AMD EPYC).", "r²SCAN+rVV10 single point with band energies, 2 runs (3 atoms, 144 k-points): 3 s (bands at 4 k-points) and 4 s (bands at 125 k-points) on 4 vCPUs (AMD EPYC).", "Together these used 76 vCPU-seconds."]}}